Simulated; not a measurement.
{"material": "amorphous Si₅₀B₄₅K₅ oxide", "nominal_atomic_percent": {"B": 16.67, "K": 1.85, "O": 62.96, "Si": 18.52}, "how_its_cells_were_made": "The learned potential PET-MAD-S 1.6 cooled 6 melts of about 98 atoms (starting temperature 4100 to 4500 K) at 110 to 120 K/ps, with its pressure corrected to DFT's, to 45% of their starting temperature, and then to 300 K in a few ps. VASP, in r²SCAN+rVV10 without spin, then relaxed each glass's atoms and volume at 0 K. Springs kept the hot anions from pairing. So fast a quench leaves more disorder than a real glass has, and the composition may really crystallise or unmix.", "caution": "Some of these results are doubtful; see the notes after them.", "cell": "Number 6 of 6. One cell's values scatter about the glass's.", "atoms_in_the_cell": {"B": 16, "K": 2, "O": 61, "Si": 18}, "structure": {"method": "A learned potential's quench, last relaxed in r²SCAN+rVV10 by our DFT code.", "cubic_cell_side_angstrom": 11.513, "positions_angstrom": {"B": [[11.03, 5.61, 9.22], [3.43, 3.21, 11.08], [10.42, 0.09, 4.11], [2.18, 3.07, 6.47], [8.5, 6.18, 2.04], [7.67, 4.34, 0.67], [5.45, 1.09, 3.71], [0.91, 11.42, 9.69], [3.94, 9.73, 0.11], [5.3, 5.26, 5.0], [2.25, 4.0, 1.65], [10.64, 1.11, 8.51], [10.46, 9.14, 0.76], [0.89, 5.37, 3.16], [8.88, 7.87, 3.93], [1.02, 5.06, 5.59]], "K": [[2.18, 0.66, 1.36], [8.24, 6.68, 7.02]], "O": [[0.65, 6.16, 8.73], [11.09, 10.5, 4.44], [6.22, 5.75, 5.64], [8.14, 4.89, 11.01], [7.03, 3.14, 0.67], [9.78, 9.37, 11.1], [1.44, 4.22, 6.59], [4.97, 2.34, 3.95], [10.54, 2.45, 8.89], [7.37, 10.88, 6.73], [1.41, 4.77, 4.29], [11.48, 6.35, 3.25], [10.77, 1.34, 4.62], [1.65, 1.16, 9.93], [7.84, 4.98, 1.87], [6.29, 1.75, 7.11], [8.16, 3.33, 8.14], [5.04, 9.98, 0.88], [5.26, 0.52, 2.49], [0.27, 6.17, 5.83], [8.5, 9.63, 8.76], [1.0, 10.64, 10.92], [2.93, 3.27, 2.6], [3.77, 9.89, 7.67], [6.24, 0.7, 0.09], [9.27, 0.02, 3.36], [4.06, 0.75, 8.85], [9.88, 7.71, 4.86], [9.84, 9.43, 1.93], [10.13, 3.28, 6.39], [6.01, 10.45, 8.93], [1.6, 8.12, 10.15], [10.8, 8.37, 8.81], [11.03, 0.18, 9.39], [4.29, 4.78, 4.34], [1.31, 4.94, 1.94], [1.95, 10.68, 3.26], [8.68, 7.31, 9.93], [4.53, 2.71, 0.22], [0.98, 8.41, 4.53], [8.46, 6.76, 3.25], [2.83, 2.74, 5.3], [9.17, 6.75, 0.98], [2.83, 9.18, 0.68], [10.66, 5.75, 10.54], [10.31, 0.79, 7.2], [1.82, 10.42, 5.92], [6.14, 0.44, 4.68], [3.88, 10.09, 10.32], [8.22, 9.06, 3.83], [10.12, 5.03, 8.36], [0.21, 8.64, 0.81], [2.27, 2.22, 7.51], [7.93, 0.75, 8.89], [2.43, 3.77, 0.32], [1.62, 8.32, 7.52], [6.22, 2.58, 9.71], [1.51, 10.75, 8.55], [7.41, 10.58, 1.8], [8.36, 1.54, 5.56], [3.29, 3.13, 9.74]], "Si": [[9.92, 1.73, 5.92], [7.47, 10.79, 8.35], [2.78, 1.77, 8.98], [7.13, 2.12, 8.47], [9.76, 3.51, 7.97], [4.41, 10.69, 8.92], [2.15, 9.88, 7.38], [0.82, 7.77, 8.79], [6.02, 2.26, 11.28], [9.16, 6.16, 10.98], [9.49, 8.74, 9.66], [8.66, 10.17, 2.72], [3.66, 3.26, 4.04], [6.01, 11.18, 1.33], [1.41, 9.17, 11.37], [11.43, 7.24, 4.63], [1.19, 10.06, 4.45], [7.01, 0.78, 5.99]]}}, "density": {"method": "The volume that VASP's r²SCAN+rVV10 gave after the learned potential's quench.", "known_error": "It was 4% from the measured density (root mean square) in 45 oxide glasses and dense films.", "caution": "Some of these results are doubtful; see the notes after them.", "g_per_cm3": 1.89, "notes_on_the_results": {"caution": ["In this cell, 12% of the volume lies over 2.2 Å from any atom, where another cell of this glass has 4%. Such holes can put the density, the conductivity and the dielectric constants far under a dense film's."]}}, "thermal_conductivity": {"method": "Calculated by the harmonic theory of Allen and Feldman, in r²SCAN+rVV10 without spin, by our plane-wave PAW DFT code. That relaxed the cell's atoms again at its volume, to 0.003 eV/Å, and found its force constants by perturbation theory, at 500 eV and Γ. They were interpolated to 4×4×4 wavevectors, with the long-ranged forces of the Born charges. A mode's diffusivity sums its couplings to the others by the heat flux, and we gave that sum's delta function a Gaussian's standard deviation of 1.8 meV, which is four spacings of the lower half of the modes. The modes have Bose–Einstein statistics, and the structure is frozen at every temperature. Anharmonicity, the long free paths of sound waves, any electrons' heat and a film's interfaces are left out.", "known_error": "It usually reads low, and it failed its check on films. For about 55 bulk oxide glasses at room temperature, it gave a median 0.8 of the measured value, and 0.65 to 1.1 for eight in ten. About a quarter of those were measured as diffusivities, which we multiplied by our own heat capacities. For 19 oxide and nitride films the median was 0.8 too, but that range was 0.5 to 1.6, and it predicted the changes between one laboratory's films no better than assuming none. In–Zn and In–Ga–Zn oxides read 0.45 to 0.75, and no oxide of Hf or Zr could be checked. Other temperatures are nearly unchecked, and the cold values can be much lower still, as Si₃N₄'s was at 100 K.", "at_300_k_w_per_m_k": 0.59, "along_x_y_and_z_at_300_k_w_per_m_k": [0.614, 0.578, 0.578], "by_temperature_w_per_m_k": {"100 K": 0.302, "150 K": 0.41, "200 K": 0.487, "250 K": 0.545, "300 K": 0.59, "400 K": 0.656, "500 K": 0.701, "600 K": 0.733}}, "dielectric_response": {"method": "Perturbation theory in r²SCAN+rVV10 by our DFT code, on a shifted 2×2×2 mesh, with the ions' part from the harmonic modes at Γ. One soft mode can dominate that part in a cell.", "known_error": "These weren't themselves checked against measurements. In 356 oxide cells both constants were a median 2% above those of a method in VASP, whose static constant erred by about 25% against measured oxides. That one was 1.6 to 1.8 times too high for five of nine films with much La or Zr, and only 0.4 to 0.6 of the four highest measured constants, those of Nb₂O₅, SrTa₂O₆, LaLuO₃ and a bismuth borate.", "electronic_dielectric_constant": 2.02, "static_dielectric_constant": 3.83, "mean_born_charges_e": {"B": 2.17, "K": 1.19, "O": -1.53, "Si": 3.13}}, "notes_on_the_results": {"caution": ["In this cell, as last relaxed in r²SCAN+rVV10 by our DFT code, boron has only two neighbours within 2 Å at 1 of 16 sites. The learned potential's fast quench often leaves such atoms, which a real glass needn't have. In r²SCAN+rVV10, cells with them typically have a harmonic mode at 1,800 to 2,100 cm⁻¹, which cells without them lack."]}, "run_times": ["r²SCAN+rVV10 relaxation, perturbation theory with a field and Allen–Feldman sums in our DFT code (97 atoms): 735 s on 16 vCPUs (AMD EPYC)."]}